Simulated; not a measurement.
{"subject": "Segregation of Al in place of Ni to the Σ11 (113)[1-10] symmetric tilt boundary of NiSi2 (fluorite)", "series": ["Guests in place of Ni at the Σ11 (113)[1-10] symmetric tilt boundary of NiSi2 (fluorite), in which the guest changes", "Al in place of Ni at the grain boundaries of NiSi2 (fluorite), in which the boundary changes"], "method": "Plane-wave PAW r²SCAN, at a cutoff of 480 eV, with no spin–orbit coupling, zero-point energy or entropy. The periodic cell has 126 sites and one guest for every 0.72 nm² of the boundary, 8.5 Å from its images. Its size is fixed, and its second boundary, whose atoms are held, is 11.7 Å away. The learned potential PET-MAD proposed forms at the boundary from 29 starts. r²SCAN relaxed 4 of those forms, mostly the likeliest to be lowest. The perfect crystal, in a cell of 96 sites, was searched likewise. Throughout, the perfect crystal included, the guest replaces one Ni atom. It may prefer another sort of site, which isn't compared here. A guest beside a vacancy wasn't tried, and a large one may lie lower there. Relaxations ran to 0.015 eV/Å, looser than the program's default, on 5 k-points with a Gaussian smearing of 0.25 eV. Each energy is a single point on 35 k-points, at a smearing of 0.15 eV, with a search for lower electronic states, extrapolated to no smearing. In those the program solves a few k-points and interpolates to the rest, which isn't its default, and the search's trials take a coarser mesh. The other cells' meshes are about as dense. The other methods are such single points on r²SCAN's lowest structures, scaled to their own volume of NiSi2: PBEsol (360 eV, lengths × 1.0007) and RPBE (360 eV, lengths × 1.0174). Neighbours are an element's atoms up to 1.25 times as far as its nearest. A segregation energy is a form's energy less that of the guest's lowest form in the perfect crystal, so a negative one means that the boundary binds it. Whether the guest would dissolve or precipitate isn't tested.", "known_errors": "In our tests on 6 cases in conducting compounds, twice the area moved the lowest segregation energy by 0.03 eV on average (3% of the mean size, and at most 0.05 eV), and the change in the work of separation by 0.02 eV on average (2% of the mean size, and at most 0.03 eV). Harder searches on other potentials found a form over 0.05 eV lower, in the bulk or at the boundary, in 1 of 20 random cases, and on the faces in 1 of 20. The wider cells were of NiAl, RuAl and TiN, the searches were in those, ZrN and TaN, and neither had a silicide or an antisite. ", "lab_check": "Too few measurements could be compared to pass or fail our segregation energies in conducting compounds. Against the only one, a loosely measured free energy in NiAl, r²SCAN bound the guest too strongly, by 438% of the measured size.", "clean_boundary": {"method": "r²SCAN", "crystal": "fluorite", "sigma": 11, "disorientation_deg": 50.48, "energy_J_m2": 0.734, "excess_volume_A": 0.31, "work_of_separation_J_m2": 2.15, "roomiest_hole_radius_A": 2.31, "roomiest_hole_radius_in_the_bulk_A": 2.33, "repeat_in_coincidence_cells": 1, "found_by": "A search of 2,707 trials on interatomic potentials, ranked by the learned PET-MAD, varied the grains' slide, the boundary's number of atoms and its repeat, at the crystal's composition. r²SCAN relaxed the lowest candidates, and this is the lowest of those that ended soundly, or the simplest that ties with it."}, "in_the_perfect_crystal": [{"form": "in place of Ni", "r²SCAN": {"site_without_the_guest": {"neighbours": "8 Si at a mean 2.33 Å", "Voronoi_volume_A3": 11.0}, "guest_to_neighbours_A": {"Si": [2.47, 2.47, 2.47, 2.47, 2.47, 2.47, 2.47, 2.47]}, "guest_Voronoi_volume_A3": 13.0, "largest_move_of_the_host_A": 0.14, "guest_Bader_charge_e": 2.19}}], "at_the_boundary": [{"form": "in place of Ni, on the plane (the roomiest site)", "such_places_per_nm2": 4.16, "r²SCAN": {"site_without_the_guest": {"neighbours": "8 Si at a mean 2.41 Å", "Voronoi_volume_A3": 12.5}, "guest_to_neighbours_A": {"Si": [2.5, 2.54, 2.54, 2.54, 2.55, 2.55, 2.56, 2.74]}, "guest_Voronoi_volume_A3": 15.0, "largest_move_of_the_host_A": 0.26, "guest_Bader_charge_e": 1.98, "segregation_energy_eV": -0.52}}, {"form": "in place of Ni, 1.9 Å from the plane", "such_places_per_nm2": 8.31, "r²SCAN": {"site_without_the_guest": {"neighbours": "7 Si at a mean 2.31 Å", "Voronoi_volume_A3": 11.8}, "guest_to_neighbours_A": {"Si": [2.4, 2.4, 2.43, 2.5, 2.56, 2.65, 2.83]}, "guest_Voronoi_volume_A3": 15.5, "largest_move_of_the_host_A": 0.73, "guest_Bader_charge_e": 1.97, "segregation_energy_eV": -0.46}}, {"form": "off its site, 0.9 Å from the plane, with one Ni site (the tightest) left empty 3.0 Å away", "such_places_per_nm2": 8.31, "r²SCAN": {"site_without_the_guest": {"neighbours": "8 Si at a mean 2.34 Å", "Voronoi_volume_A3": 11.1}, "guest_off_that_site_A": 2.98, "guest_to_neighbours_A": {"Si": [2.42, 2.49, 2.59, 2.65, 2.71, 2.73, 2.81], "Ni": [2.42, 2.47, 3.02]}, "guest_Voronoi_volume_A3": 14.9, "largest_move_of_the_host_A": 1.34, "guest_Bader_charge_e": 1.95}}], "lowest_form": {"segregation_energy_eV": {"r²SCAN": -0.52, "PBEsol": -0.58, "RPBE": -0.47}, "agreement": "The methods agree on the sign. In r²SCAN, PBEsol and RPBE the boundary binds the guest. They span 0.11 eV, or 19% of the largest."}, "cohesion": {"method": "The cell is parted at the weakest cut that was found for the clean boundary (others may be as weak) by 13 Å of vacuum, with a dipole correction, and relaxed. The change in the work of separation is the guest's energy on the faces less that in its lowest form at the boundary (Rice and Wang's measure), so a positive one strengthens it and a negative one embrittles it. This is ideal brittle parting, with no plasticity, and it matters only as far as the guest gathers there. r²SCAN relaxed 3 of the potential's forms on the faces.", "lab_check": "Too few measurements could be compared to pass or fail our changes to cohesion in conducting compounds. r²SCAN had the right sign for 0 of 2 guests that mechanical tests find to strengthen NiAl's boundaries, or for 2 of 2 with the guest left where the cut finds it. No other compound was checked.", "with_the_guest_in_its_lowest_form_on_or_just_under_either_face": {"form": "in place of Ni, in the outermost plane of a face that ends in Ni and Si", "r²SCAN": {"site_without_the_guest": {"neighbours": "5 Si at a mean 2.29 Å"}, "guest_off_that_site_A": 0.45, "guest_to_neighbours_A": {"Si": [2.53, 2.53, 2.55, 2.56, 2.59]}, "largest_move_of_the_host_A": 0.27, "guest_Bader_charge_e": 1.64, "change_in_work_function_eV": -0.38, "segregation_energy_eV": -2.1}, "change_in_work_of_separation_eV_per_guest": {"r²SCAN": -1.57, "PBEsol": -1.39, "RPBE": -1.12}, "at_this_coverage": {"r²SCAN": {"J_m2": -0.35, "percent_of_the_clean_work": -16.2}}, "agreement": "The methods agree on the sign. In r²SCAN, PBEsol and RPBE it lowers the work of separation of the boundary. They span 0.45 eV, or 29% of the largest."}, "with_the_guest_left_where_that_cut_finds_it": {"form": "in place of Ni, in the outermost plane of a face that ends in Ni and Si", "r²SCAN": {"site_without_the_guest": {"neighbours": "5 Si at a mean 2.29 Å"}, "guest_off_that_site_A": 0.45, "guest_to_neighbours_A": {"Si": [2.52, 2.52, 2.56, 2.57, 2.59]}, "largest_move_of_the_host_A": 0.23, "guest_Bader_charge_e": 1.61, "change_in_work_function_eV": -0.37, "segregation_energy_eV": -2.02}, "change_in_work_of_separation_eV_per_guest": {"r²SCAN": -1.5, "PBEsol": -1.34, "RPBE": -1.07}, "at_this_coverage": {"r²SCAN": {"J_m2": -0.33, "percent_of_the_clean_work": -15.5}}, "agreement": "The methods agree on the sign. In r²SCAN, PBEsol and RPBE it lowers the work of this parting, which isn't the easiest. They span 0.43 eV, or 29% of the largest."}}, "structure": {"about": "The lowest form at the boundary, relaxed in r²SCAN, in Å, from the guest outwards. The boundary is normal to z.", "cell": [[5.713, -6.316, 0.0], [5.713, 6.316, 0.0], [0.0, 0.0, 23.364]], "atoms": "Al 0.00 0.00 0.00; Si 0.43 2.46 0.00; Si 2.07 0.52 1.38; Si 2.07 0.52 -1.38; Si -2.02 0.47 -1.47; Si -2.02 0.47 1.47; Si -0.10 -1.32 -2.18; Si -0.11 -1.32 2.19; Si 0.58 -2.68 0.00; Ni -3.74 -0.15 0.00; Ni 1.74 2.74 -1.95; Ni 1.74 2.74 1.95; Ni 1.81 -0.72 3.36; Ni 1.81 -0.72 -3.37; Ni 3.89 -0.11 0.00; Ni -2.06 2.74 1.95; Ni -2.06 2.74 -1.95; Si -3.28 2.20 0.00; Ni -2.04 -0.73 -3.42; Ni -2.04 -0.73 3.42; Si -1.44 3.84 0.00; Ni -0.17 -3.62 1.96; Ni -0.17 -3.62 -1.96; Si -3.26 -2.54 0.00; Si -1.42 -4.08 0.00; Si 3.74 -1.25 2.11; Si 3.74 -1.25 -2.11; Si -0.14 3.24 -3.08; Si -0.14 3.24 3.08; Si 1.78 1.55 3.88; Si 1.78 1.55 -3.88; Si -0.11 -0.18 4.59; Si -0.11 -0.18 -4.59; Si -3.90 -1.26 -2.11; Si -3.90 -1.26 2.12; Si -2.03 1.56 -3.89; Si -2.03 1.55 3.89; Si 1.76 -3.08 -3.08; Si 1.76 -3.08 3.08; Si -2.05 -3.08 -3.08; Si -2.05 -3.08 3.08; Ni -0.13 2.08 5.16; Ni -0.13 2.08 -5.16; Si 3.70 -0.17 4.59; Si 3.70 -0.17 -4.59; Si 1.79 -1.93 5.36; Si 1.80 -1.93 -5.36; Si 0.04 -5.87 1.34; Si 0.04 -5.87 -1.34; Si -3.94 -0.18 -4.62; Si -3.94 -0.18 4.62; Si -2.02 -1.94 -5.39; Si -2.02 -1.94 5.39; Si -0.13 -4.78 -3.89; Si -0.13 -4.78 3.89; Ni -0.10 5.59 3.37; Ni -0.10 5.60 -3.37; Ni 3.67 2.07 5.16; Ni 3.67 2.07 -5.16; Ni -0.11 -1.36 6.55; Ni -0.11 -1.37 -6.55; Ni 1.77 -4.24 -5.16; Ni 1.77 -4.24 5.15; Si -0.11 4.38 -5.37; Si -0.11 4.38 5.37; Si 1.77 2.64 -6.35; Si 1.77 2.64 6.35; Si -2.04 2.64 6.35; Si -2.04 2.64 -6.35; Si -0.13 0.89 -7.12; Si -0.13 0.89 7.12; Si -0.13 -3.67 6.34; Si -0.13 -3.67 -6.34; Ni 3.70 -1.37 6.55; Ni 3.70 -1.37 -6.55; Ni -3.93 -1.37 -6.57; Ni -3.93 -1.37 6.57; Si 3.68 0.88 -7.12; Si 3.68 0.88 7.12; Si 1.79 -0.83 7.83; Si 1.79 -0.84 -7.83; Si -2.02 -0.84 -7.83; Si -2.02 -0.83 7.83; Si -3.94 0.88 -7.12; Si -3.94 0.89 7.12; Ni 1.76 1.43 -8.34; Ni 1.77 1.43 8.34; Ni -2.04 1.43 -8.34; Ni -2.04 1.43 8.34; Si -0.09 -2.53 8.63; Si -0.09 -2.53 -8.63; Si -0.12 5.48 -7.83; Si -0.12 5.48 7.83; Si 1.81 3.78 8.64; Si 1.82 3.78 -8.64; Si -1.99 3.78 8.63; Si -1.99 3.78 -8.63; Ni -0.14 -4.88 8.34; Ni -0.14 -4.88 -8.33; Si -0.16 1.97 9.60; Si -0.16 1.97 -9.60; Ni 1.84 -2.01 9.74; Ni 1.84 -2.01 -9.74; Ni -1.97 -2.01 9.74; Ni -1.97 -2.01 -9.74; Si 3.65 1.97 9.59; Si 3.65 1.97 -9.60; Si 1.65 0.25 10.35; Si 1.65 0.25 -10.35; Si -2.16 0.25 10.35; Si -2.16 0.25 -10.35; Ni -0.06 4.30 9.74; Ni -0.06 4.30 -9.74; Si 1.74 -4.34 9.60; Si 1.74 -4.35 -9.60; Si 5.46 0.25 10.35; Si 5.46 0.25 -10.35; Ni -0.28 0.84 -11.68; Si -0.70 -1.52 -11.68; Si 1.18 -3.02 -11.68; Si -0.73 3.29 -11.68; Si 3.11 -1.52 -11.68; Ni 3.53 0.84 -11.68; Si -2.63 -3.02 -11.68; Ni -4.09 0.84 -11.68; Si 1.21 4.79 -11.68"}, "run_times": ["relaxations with the learned potential PET-MAD, which propose the guest's sites, 3 runs (96 to 126 atoms): 63 to 340 s each on 16 vCPUs (AMD EPYC).", "r²SCAN relaxation, 16 runs (96 to 126 atoms): 52 to 770 s each on 8 vCPUs (AMD EPYC, Intel Xeon).", "r²SCAN single point, with a search for lower electronic states, in the DFT code, 2 runs (96 atoms): 416 to 923 s each on 8 vCPUs (AMD EPYC, Intel Xeon).", "PBEsol stresses of the perfect crystal, for its lattice, in the DFT code (3 atoms): 6 s on 16 vCPUs (AMD EPYC).", "PBEsol single point, with a search for lower electronic states, in the DFT code, 4 runs (96 to 126 atoms): 155 to 524 s each on 8 vCPUs (AMD EPYC, Intel Xeon).", "RPBE stresses of the perfect crystal, for its lattice, in the DFT code (3 atoms): 6 s on 16 vCPUs (AMD EPYC).", "RPBE single point, with a search for lower electronic states, in the DFT code, 4 runs (96 to 126 atoms): 210 to 476 s each on 8 vCPUs (AMD EPYC, Intel Xeon).", "r²SCAN single point, with a search for lower electronic states, in the DFT code (126 atoms): 53 s on one H200.", "r²SCAN single point, with a search for lower electronic states, in the DFT code, 3 runs (126 atoms): 589 to 1,251 s each on 16 vCPUs (Intel Xeon).", "r²SCAN single point, with a search for lower electronic states, in the DFT code, 3 runs (126 atoms): 44 to 52 s each on one H100.", "PBEsol single point, with a search for lower electronic states, in the DFT code, 3 runs (126 atoms): 23 to 34 s each on one H100.", "RPBE single point, with a search for lower electronic states, in the DFT code, 3 runs (126 atoms): 24 to 28 s each on one H100."]}